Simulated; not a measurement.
{"material": "amorphous Sb₄₁Te₃₁Se₂₈", "family": "selector and phase-change alloys", "design": {"base": "Sb", "second": "Te", "second_percent": 31, "third": "Se", "third_percent": 28, "fourth": null, "fourth_percent": 0}, "nominal_atomic_percent": {"Sb": 41.0, "Se": 28.0, "Te": 31.0}, "method": "One cell of this glass, which learned potentials quenched from the melt and DFT then relaxed. One cell's values scatter about the glass's. The melts were cooled under a load, which was chosen to bring six trial glasses near their measured densities. So fast a quench leaves more disorder than a real glass has, and the composition may really crystallise or unmix. VASP then calculated the cells in r²SCAN+rVV10 at one k-point, without spin. A cell counts as relaxed if no force is over 0.15 eV/Å. A learned potential proposes how the ions follow a strain or a field, and directions in which it slides are pinned. That can leave one cell's modulus a fifth too high. The moduli are Voigt's averages, an upper bound. Neighbours are counted within 0.4 Å of the sum of their covalent radii but not across four-membered rings, and their means are over the atoms. The mean bond length averages each kind of bond's median. The formation energy is from the elements' crystals and molecules, whose runs had their own cutoff and k-meshes, with no correction. The electrons' responses are plain r²SCAN's. The spectrum is of independent electrons on a finer mesh, with the empty bands raised by HSE06's shift. Tauc's line is fitted where α is 100,000 to 400,000 per cm. The index is at 1550 nm, from that spectrum alone. The index leaves out the defects' absorption, below the Tauc gap or under 0.25 eV in r²SCAN. A nearly gapless cell's index can be a fifth from the others'.", "check_against_measurements": {"summary": "Against measurements on chalcogenide films and glasses, this method's mean error, and its root-mean-square error in a change, were: density 3% low and 4% (32 cases, and 1 with no value); Young's modulus 14% low and 20% (32 cases); index 7% high and 11% (18 cases); dielectric constant κ 4% high and 24% (8 cases, and 2 with no value); Tauc gap 22% low and 29% (27 cases). Over amorphous materials of all sorts, they were 1% high and 2% for 50 bond lengths, and 1% high and 13% for 53 coordination numbers. Between like materials the Tauc gap did no better than predicting no change. There were too few cases to judge dielectric constant κ. No formation energy or thermal conductivity was compared.", "properties": {"density": {"bar": "met", "least_change_taken_as_resolved": "10%"}, "Young's modulus": {"bar": "missed, with an error in a change of 20%, against a bar of 13% and 44% for predicting no change", "least_change_taken_as_resolved": "22%"}, "refractive index": {"bar": "missed, with an error in a change of 11%, against a bar of 3.5% and 22% for predicting no change", "least_change_taken_as_resolved": "13%"}, "mean bond length": {"bar": "missed, with an error in a change of 2.7% among films, against a bar of 2% and 22% for predicting no change", "least_change_taken_as_resolved": "4%"}, "mean coordination number": {"bar": "missed, with an error in a change of 13% (15% among films), against a bar of 10% and 69% for predicting no change", "least_change_taken_as_resolved": "17%"}}, "failed": {"Tauc gap, between like materials": "an error in a change of 29%, against a bar of 9% and 24% for predicting no change"}}, "atoms_in_the_cell": {"Sb": 40, "Se": 27, "Te": 30}, "density_g_per_cm3": 5.697, "youngs_modulus_gpa": 23.282, "mean_coordination": 2.701, "mean_bond_length_angstrom": 2.806, "formation_energy_ev_per_atom": -0.099, "static_dielectric_constant": 47.534, "refractive_index": 4.436, "tauc_gap_ev": 0.884, "bulk_modulus_gpa": 16.888, "shear_modulus_gpa": 9.165, "electronic_dielectric_constant": 17.572, "hse06_gap_between_levels_at_gamma_ev": 0.945, "failures": [], "structure_from_the_learned_potential": {"cubic_cell_side_angstrom": 14.544, "positions_angstrom": {"Sb": [[11.946, 3.523, 1.561], [7.921, 4.161, 10.51], [1.21, 12.64, 5.041], [3.043, 0.899, 8.961], [11.228, 1.717, 5.284], [4.536, 9.399, 0.193], [11.823, 0.153, 13.979], [12.117, 6.298, 4.539], [10.815, 9.427, 3.132], [3.004, 2.001, 14.08], [8.177, 1.67, 0.297], [0.846, 3.891, 6.433], [0.929, 12.667, 1.223], [8.08, 12.778, 4.233], [4.831, 10.969, 2.667], [8.594, 11.8, 0.384], [0.162, 9.417, 13.584], [8.48, 4.282, 3.805], [0.781, 5.542, 2.636], [1.461, 10.825, 8.711], [4.967, 6.728, 3.05], [5.302, 0.857, 3.488], [14.322, 5.116, 14.472], [4.886, 9.348, 7.463], [0.352, 6.774, 10.067], [2.512, 5.954, 13.922], [10.977, 11.433, 10.886], [1.259, 1.56, 3.073], [11.822, 4.088, 8.687], [7.877, 8.477, 12.471], [5.117, 13.351, 8.947], [8.615, 13.571, 8.267], [0.746, 2.713, 10.412], [6.393, 5.237, 13.996], [11.168, 10.756, 6.729], [1.532, 7.702, 5.487], [6.182, 6.279, 7.678], [4.593, 13.274, 12.799], [8.323, 8.981, 9.629], [0.341, 12.953, 11.917]], "Se": [[6.687, 3.867, 1.705], [10.366, 8.17, 5.41], [6.515, 7.712, 1.157], [6.75, 14.288, 1.573], [8.358, 11.582, 10.425], [5.621, 13.383, 5.084], [10.482, 4.137, 5.932], [2.537, 11.446, 13.945], [4.388, 8.999, 4.385], [3.434, 11.561, 7.091], [2.678, 8.018, 7.872], [2.605, 0.307, 11.967], [2.872, 5.501, 5.246], [13.523, 2.288, 7.947], [13.851, 3.67, 3.957], [3.233, 14.434, 2.23], [1.933, 7.674, 11.941], [10.445, 1.684, 2.744], [6.32, 14.427, 11.001], [13.939, 10.468, 11.199], [12.847, 0.074, 11.603], [11.193, 11.78, 4.201], [6.564, 11.123, 13.546], [1.634, 10.949, 3.089], [3.948, 11.768, 10.706], [2.696, 3.712, 12.131], [7.441, 10.473, 2.878]], "Te": [[0.27, 1.605, 0.341], [7.32, 6.73, 4.704], [11.203, 8.979, 9.499], [5.307, 6.087, 10.504], [9.017, 5.792, 12.849], [5.896, 2.23, 8.916], [2.158, 4.735, 8.996], [13.466, 8.476, 3.123], [0.607, 13.558, 9.056], [5.088, 8.946, 10.423], [10.951, 2.879, 13.508], [3.061, 3.996, 1.928], [2.201, 8.076, 1.403], [8.867, 6.044, 8.482], [12.709, 7.342, 13.812], [14.265, 10.534, 6.42], [13.002, 11.495, 0.37], [10.171, 5.762, 2.048], [8.117, 11.231, 6.666], [9.214, 14.017, 12.991], [8.6, 0.892, 5.907], [13.772, 14.076, 3.636], [2.59, 1.401, 6.109], [13.797, 6.567, 6.931], [6.348, 2.549, 12.836], [10.074, 2.257, 9.953], [13.303, 4.702, 11.288], [5.572, 3.764, 6.637], [11.436, 13.24, 8.258], [10.202, 9.802, 13.485]]}}, "structure_relaxed_by_dft": {"cubic_cell_side_angstrom": 14.669, "positions_angstrom": {"Sb": [[12.123, 3.451, 1.563], [7.936, 4.174, 10.577], [1.204, 12.805, 5.118], [2.898, 0.935, 8.981], [11.367, 1.69, 5.35], [4.567, 9.573, 0.208], [11.873, 0.18, 14.114], [12.175, 6.195, 4.72], [10.757, 9.252, 3.245], [3.07, 1.898, 14.179], [8.145, 1.721, 0.363], [0.924, 4.03, 6.583], [1.057, 12.806, 1.292], [8.174, 12.836, 4.137], [4.879, 10.917, 2.824], [8.754, 11.832, 0.273], [0.642, 9.252, 13.55], [8.627, 4.187, 3.964], [0.739, 5.716, 2.667], [1.378, 11.057, 8.849], [5.287, 6.585, 3.122], [5.422, 0.934, 3.514], [14.456, 5.156, 14.627], [4.798, 9.483, 7.476], [0.33, 6.81, 10.145], [2.618, 5.767, 14.104], [11.079, 11.642, 10.768], [1.199, 1.656, 3.099], [11.865, 4.038, 8.919], [7.934, 8.511, 12.553], [5.144, 13.596, 8.992], [8.613, 13.624, 8.246], [0.598, 2.674, 10.473], [6.374, 5.294, 14.113], [11.209, 10.815, 6.676], [1.452, 7.802, 5.678], [6.44, 6.446, 7.74], [4.773, 13.445, 12.859], [8.293, 9.125, 9.693], [0.099, 12.888, 12.155]], "Se": [[6.725, 3.957, 1.685], [10.453, 8.257, 5.678], [6.506, 7.714, 1.139], [6.663, 14.418, 1.536], [8.361, 11.706, 10.446], [5.769, 13.577, 5.085], [10.446, 4.082, 6.027], [2.743, 11.667, 14.177], [4.356, 8.835, 4.352], [3.475, 11.714, 7.145], [2.664, 8.093, 8.017], [2.701, 0.247, 12.165], [2.749, 5.548, 5.387], [13.65, 2.225, 8.279], [13.858, 3.95, 4.018], [3.175, 14.617, 2.539], [2.129, 7.503, 12.011], [10.605, 1.643, 2.827], [6.383, 14.644, 11.019], [13.917, 10.744, 10.905], [12.869, 0.006, 11.721], [11.242, 11.684, 4.028], [6.66, 11.152, 13.632], [1.543, 11.057, 3.192], [3.994, 11.988, 10.763], [2.779, 3.694, 12.337], [7.455, 10.494, 2.9]], "Te": [[0.289, 1.55, 0.353], [7.649, 6.764, 4.705], [11.18, 9.142, 9.416], [5.4, 6.281, 10.467], [9.039, 5.852, 13.038], [5.996, 2.365, 8.954], [2.134, 4.724, 9.198], [13.468, 8.345, 3.207], [0.605, 13.802, 8.912], [5.091, 9.186, 10.472], [10.981, 2.884, 13.651], [2.994, 4.068, 1.989], [2.073, 8.302, 1.237], [9.104, 6.079, 8.633], [13.08, 7.512, 13.959], [14.364, 10.725, 6.519], [13.403, 11.758, 14.585], [10.343, 5.664, 2.194], [8.165, 11.303, 6.607], [9.233, 14.154, 13.175], [8.755, 0.773, 5.876], [13.886, 14.205, 3.664], [2.75, 1.67, 6.224], [13.858, 6.724, 7.127], [6.425, 2.589, 12.95], [10.078, 2.243, 10.139], [13.326, 4.807, 11.393], [5.908, 3.926, 6.672], [11.457, 13.417, 8.304], [10.3, 9.843, 13.468]]}}, "run_times": ["melt and quench on a learned NEP in LAMMPS, and an anneal on PET-MAD-S 1.6, 6 runs (97 to 103 atoms): 877 to 1,385 s each on 4 vCPUs (AMD EPYC).", "r²SCAN+rVV10 relaxation in VASP, 6 runs (97 to 103 atoms): 539 to 1,399 s each on 16 vCPUs (AMD EPYC, Intel Xeon).", "r²SCAN response to a field in VASP, with no result: 105 s on 16 vCPUs (AMD EPYC).", "r²SCAN+rVV10 elastic constants in VASP, 6 runs (97 to 103 atoms): 888 to 1,468 s each on 16 vCPUs (AMD EPYC, Intel Xeon).", "HSE06 levels in VASP, 4 runs (97 to 103 atoms): 158 to 330 s each on 16 vCPUs (AMD EPYC, Intel Xeon).", "r²SCAN optical spectrum in VASP, 4 runs (97 to 103 atoms): 359 to 871 s each on 16 vCPUs (AMD EPYC, Intel Xeon).", "r²SCAN response to a field in VASP, 3 runs (97 to 103 atoms): 1,513 to 6,926 s each on 16 vCPUs (AMD EPYC, Intel Xeon).", "r²SCAN+rVV10 force constants in VASP, 3 runs (97 to 103 atoms): 563 to 1,075 s each on 16 vCPUs (AMD EPYC, Intel Xeon)."]}